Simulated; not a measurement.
{"series": "on α-cristobalite SiO₂(101) with 4.9 single silanols per nm²: first BCl₃ binds at O–H and loses Cl as HCl; then H₂O replaces the grafted group's Cl with OH, releasing HCl (twice); and in this step HfL₄ binds at the grafted group's O–H and loses L as HL", "what_changes": "the ligand L", "about": "These values are gathered from the members' own records, and the series may have further members that aren't given here. A pair of members is compared in the methods that have both. The methods disagree on it if two put it in opposite orders, each by more than any stated margin, and it's otherwise too close to tell if one is within that margin. Signs are counted likewise. A percentage is null where the mean size is within the margin. Agreement between methods doesn't show that they're right.", "quantities": [{"quantity": "the barrier from the lowest earlier minimum on the surface to the saddle, in eV", "methods_and_checks": ["Plane-wave PAW DFT on slabs in the DFT code, with no zero-point terms. A learned potential proposed the structures, r²SCAN+rVV10 converged them, and any other method is a single point on those. This sort of step missed our check against measurements. Against 4 measured apparent activation energies, of silanes with silica's OH and of water with Al–CH₃, with zero-point terms added, r²SCAN+rVV10 was off by 0.27 eV on average (31% of their mean size), and too low in 2. On the same structures the error was 0.26 eV (30%) in HSE06-D3(BJ), 0.28 eV (33%) in rev-vdW-DF2, 0.48 eV (56%) in RPBE. Of 5 differences over 0.3 eV between those cases, r²SCAN+rVV10 had the right sign in 3, and was off by 0.45 eV (55%) on average. One reference was measured in supercritical CO₂, and one is our slope through two measured rates. No barrier of a metal precursor, or on a nitride, was checked. As a rough test of energies, one molecule's ligand exchanges in r²SCAN+rVV10 released this share of a whole cycle's measured heat, which includes the film's condensation: 72% for Al₂O₃. RPBE has no dispersion term, so can put a state that dispersion binds, as it does a large adsorbed molecule, far too high. The methods' agreement is therefore also counted without it."], "members": [{"member": "Cl", "r²SCAN+rVV10": 0.89, "HSE06-D3(BJ)": 0.93, "rev-vdW-DF2": 0.79, "RPBE": 0.81, "ωB97M-V": 1.0}, {"member": "NMe₂", "note": "Its own record lists a doubt.", "r²SCAN+rVV10": 0.52, "HSE06-D3(BJ)": 0.56, "rev-vdW-DF2": 0.5, "RPBE": 0.64, "ωB97M-V": 0.66}], "agreement": {"margin": 0.03, "all methods but RPBE": {"on_each_member's_sign": {"agree": 2, "disagree": 0}, "on_each_pair's_order": {"agree": 1, "disagree": 0}}, "all methods": {"on_each_member's_sign": {"agree": 2, "disagree": 0}, "on_each_pair's_order": {"agree": 1, "disagree": 0}}, "HSE06-D3(BJ) against r²SCAN+rVV10": {"on_each_member's_sign": {"agree": 2, "disagree": 0}, "on_each_pair's_order": {"agree": 1, "disagree": 0}, "mean_difference": 0.04, "mean_absolute_difference_as_percent_of_the_mean_size": 5.7, "mean_absolute_difference_in_changes_between_members_as_percent_of_their_mean_size": 0.0}, "rev-vdW-DF2 against r²SCAN+rVV10": {"on_each_member's_sign": {"agree": 2, "disagree": 0}, "on_each_pair's_order": {"agree": 1, "disagree": 0}, "mean_difference": -0.06, "mean_absolute_difference_as_percent_of_the_mean_size": 8.5, "mean_absolute_difference_in_changes_between_members_as_percent_of_their_mean_size": 21.6}, "ωB97M-V against r²SCAN+rVV10": {"on_each_member's_sign": {"agree": 2, "disagree": 0}, "on_each_pair's_order": {"agree": 1, "disagree": 0}, "mean_difference": 0.125, "mean_absolute_difference_as_percent_of_the_mean_size": 17.7, "mean_absolute_difference_in_changes_between_members_as_percent_of_their_mean_size": 8.1}, "RPBE against r²SCAN+rVV10": {"on_each_member's_sign": {"agree": 2, "disagree": 0}, "on_each_pair's_order": {"agree": 1, "disagree": 0}, "mean_difference": 0.02, "mean_absolute_difference_as_percent_of_the_mean_size": 14.2, "mean_absolute_difference_in_changes_between_members_as_percent_of_their_mean_size": 54.1}}}, {"quantity": "the largest rise on the whole way from the reactants to the products, any desorption included, in eV", "methods_and_checks": ["Plane-wave PAW DFT on slabs in the DFT code, with no zero-point terms. A learned potential proposed the structures, r²SCAN+rVV10 converged them, and any other method is a single point on those. This sort of step missed our check against measurements. Against 4 measured apparent activation energies, of silanes with silica's OH and of water with Al–CH₃, with zero-point terms added, r²SCAN+rVV10 was off by 0.27 eV on average (31% of their mean size), and too low in 2. On the same structures the error was 0.26 eV (30%) in HSE06-D3(BJ), 0.28 eV (33%) in rev-vdW-DF2, 0.48 eV (56%) in RPBE. Of 5 differences over 0.3 eV between those cases, r²SCAN+rVV10 had the right sign in 3, and was off by 0.45 eV (55%) on average. One reference was measured in supercritical CO₂, and one is our slope through two measured rates. No barrier of a metal precursor, or on a nitride, was checked. As a rough test of energies, one molecule's ligand exchanges in r²SCAN+rVV10 released this share of a whole cycle's measured heat, which includes the film's condensation: 72% for Al₂O₃. RPBE has no dispersion term, so can put a state that dispersion binds, as it does a large adsorbed molecule, far too high. The methods' agreement is therefore also counted without it."], "members": [{"member": "Cl", "r²SCAN+rVV10": 1.21, "HSE06-D3(BJ)": 1.14, "rev-vdW-DF2": 1.0, "RPBE": 0.82, "ωB97M-V": 1.2}, {"member": "NMe₂", "note": "Its own record lists a doubt.", "r²SCAN+rVV10": 1.59, "HSE06-D3(BJ)": 1.61, "rev-vdW-DF2": 1.63, "RPBE": 1.38, "ωB97M-V": 1.61}], "agreement": {"margin": 0.03, "all methods but RPBE": {"on_each_member's_sign": {"agree": 2, "disagree": 0}, "on_each_pair's_order": {"agree": 1, "disagree": 0}}, "all methods": {"on_each_member's_sign": {"agree": 2, "disagree": 0}, "on_each_pair's_order": {"agree": 1, "disagree": 0}}, "HSE06-D3(BJ) against r²SCAN+rVV10": {"on_each_member's_sign": {"agree": 2, "disagree": 0}, "on_each_pair's_order": {"agree": 1, "disagree": 0}, "mean_difference": -0.025, "mean_absolute_difference_as_percent_of_the_mean_size": 3.2, "mean_absolute_difference_in_changes_between_members_as_percent_of_their_mean_size": 23.7}, "rev-vdW-DF2 against r²SCAN+rVV10": {"on_each_member's_sign": {"agree": 2, "disagree": 0}, "on_each_pair's_order": {"agree": 1, "disagree": 0}, "mean_difference": -0.085, "mean_absolute_difference_as_percent_of_the_mean_size": 8.9, "mean_absolute_difference_in_changes_between_members_as_percent_of_their_mean_size": 65.8}, "ωB97M-V against r²SCAN+rVV10": {"on_each_member's_sign": {"agree": 2, "disagree": 0}, "on_each_pair's_order": {"agree": 1, "disagree": 0}, "mean_difference": 0.005, "mean_absolute_difference_as_percent_of_the_mean_size": 1.1, "mean_absolute_difference_in_changes_between_members_as_percent_of_their_mean_size": 7.9}, "RPBE against r²SCAN+rVV10": {"on_each_member's_sign": {"agree": 2, "disagree": 0}, "on_each_pair's_order": {"agree": 1, "disagree": 0}, "mean_difference": -0.3, "mean_absolute_difference_as_percent_of_the_mean_size": 21.4, "mean_absolute_difference_in_changes_between_members_as_percent_of_their_mean_size": 47.4}}}, {"quantity": "the saddle's energy from the gas, in eV", "methods_and_checks": ["Plane-wave PAW DFT on slabs in the DFT code, with no zero-point terms. A learned potential proposed the structures, r²SCAN+rVV10 converged them, and any other method is a single point on those. This sort of step missed our check against measurements. Against 4 measured apparent activation energies, of silanes with silica's OH and of water with Al–CH₃, with zero-point terms added, r²SCAN+rVV10 was off by 0.27 eV on average (31% of their mean size), and too low in 2. On the same structures the error was 0.26 eV (30%) in HSE06-D3(BJ), 0.28 eV (33%) in rev-vdW-DF2, 0.48 eV (56%) in RPBE. Of 5 differences over 0.3 eV between those cases, r²SCAN+rVV10 had the right sign in 3, and was off by 0.45 eV (55%) on average. One reference was measured in supercritical CO₂, and one is our slope through two measured rates. No barrier of a metal precursor, or on a nitride, was checked. As a rough test of energies, one molecule's ligand exchanges in r²SCAN+rVV10 released this share of a whole cycle's measured heat, which includes the film's condensation: 72% for Al₂O₃. RPBE has no dispersion term, so can put a state that dispersion binds, as it does a large adsorbed molecule, far too high. The methods' agreement is therefore also counted without it."], "members": [{"member": "Cl", "r²SCAN+rVV10": -0.41, "HSE06-D3(BJ)": -0.36, "rev-vdW-DF2": -0.23, "RPBE": 0.82, "ωB97M-V": -0.41}, {"member": "NMe₂", "note": "Its own record lists a doubt.", "r²SCAN+rVV10": -1.43, "HSE06-D3(BJ)": -1.28, "rev-vdW-DF2": -1.2, "RPBE": 0.43, "ωB97M-V": -1.39}], "agreement": {"margin": 0.03, "all methods but RPBE": {"on_each_member's_sign": {"agree": 2, "disagree": 0}, "on_each_pair's_order": {"agree": 1, "disagree": 0}}, "all methods": {"on_each_member's_sign": {"agree": 0, "disagree": 2}, "on_each_pair's_order": {"agree": 1, "disagree": 0}}, "HSE06-D3(BJ) against r²SCAN+rVV10": {"on_each_member's_sign": {"agree": 2, "disagree": 0}, "on_each_pair's_order": {"agree": 1, "disagree": 0}, "mean_difference": 0.1, "mean_absolute_difference_as_percent_of_the_mean_size": 10.9, "mean_absolute_difference_in_changes_between_members_as_percent_of_their_mean_size": 9.8}, "rev-vdW-DF2 against r²SCAN+rVV10": {"on_each_member's_sign": {"agree": 2, "disagree": 0}, "on_each_pair's_order": {"agree": 1, "disagree": 0}, "mean_difference": 0.205, "mean_absolute_difference_as_percent_of_the_mean_size": 22.3, "mean_absolute_difference_in_changes_between_members_as_percent_of_their_mean_size": 4.9}, "ωB97M-V against r²SCAN+rVV10": {"on_each_member's_sign": {"agree": 2, "disagree": 0}, "on_each_pair's_order": {"agree": 1, "disagree": 0}, "mean_difference": 0.02, "mean_absolute_difference_as_percent_of_the_mean_size": 2.2, "mean_absolute_difference_in_changes_between_members_as_percent_of_their_mean_size": 3.9}, "RPBE against r²SCAN+rVV10": {"on_each_member's_sign": {"agree": 0, "disagree": 2}, "on_each_pair's_order": {"agree": 1, "disagree": 0}, "mean_difference": 1.54, "mean_absolute_difference_as_percent_of_the_mean_size": 167.9, "mean_absolute_difference_in_changes_between_members_as_percent_of_their_mean_size": 61.8}}}, {"quantity": "the adsorption energy, in eV", "methods_and_checks": ["Plane-wave PAW DFT on slabs in the DFT code, with no zero-point terms. A learned potential proposed the structures, r²SCAN+rVV10 converged them, and any other method is a single point on those. This sort of step missed our check against measurements. Against 4 measured apparent activation energies, of silanes with silica's OH and of water with Al–CH₃, with zero-point terms added, r²SCAN+rVV10 was off by 0.27 eV on average (31% of their mean size), and too low in 2. On the same structures the error was 0.26 eV (30%) in HSE06-D3(BJ), 0.28 eV (33%) in rev-vdW-DF2, 0.48 eV (56%) in RPBE. Of 5 differences over 0.3 eV between those cases, r²SCAN+rVV10 had the right sign in 3, and was off by 0.45 eV (55%) on average. One reference was measured in supercritical CO₂, and one is our slope through two measured rates. No barrier of a metal precursor, or on a nitride, was checked. As a rough test of energies, one molecule's ligand exchanges in r²SCAN+rVV10 released this share of a whole cycle's measured heat, which includes the film's condensation: 72% for Al₂O₃. RPBE has no dispersion term, so can put a state that dispersion binds, as it does a large adsorbed molecule, far too high. The methods' agreement is therefore also counted without it."], "members": [{"member": "Cl", "r²SCAN+rVV10": -1.29, "HSE06-D3(BJ)": -1.3, "rev-vdW-DF2": -1.02, "RPBE": 0.02, "ωB97M-V": -1.4}, {"member": "NMe₂", "note": "Its own record lists a doubt.", "r²SCAN+rVV10": -1.95, "HSE06-D3(BJ)": -1.85, "rev-vdW-DF2": -1.7, "RPBE": -0.21, "ωB97M-V": -2.05}], "agreement": {"margin": 0.03, "all methods but RPBE": {"on_each_member's_sign": {"agree": 2, "disagree": 0}, "on_each_pair's_order": {"agree": 1, "disagree": 0}}, "all methods": {"on_each_member's_sign": {"agree": 1, "disagree": 0, "too_close_to_tell": 1}, "on_each_pair's_order": {"agree": 1, "disagree": 0}}, "HSE06-D3(BJ) against r²SCAN+rVV10": {"on_each_member's_sign": {"agree": 2, "disagree": 0}, "on_each_pair's_order": {"agree": 1, "disagree": 0}, "mean_difference": 0.045, "mean_absolute_difference_as_percent_of_the_mean_size": 3.4, "mean_absolute_difference_in_changes_between_members_as_percent_of_their_mean_size": 16.7}, "rev-vdW-DF2 against r²SCAN+rVV10": {"on_each_member's_sign": {"agree": 2, "disagree": 0}, "on_each_pair's_order": {"agree": 1, "disagree": 0}, "mean_difference": 0.26, "mean_absolute_difference_as_percent_of_the_mean_size": 16.0, "mean_absolute_difference_in_changes_between_members_as_percent_of_their_mean_size": 3.0}, "ωB97M-V against r²SCAN+rVV10": {"on_each_member's_sign": {"agree": 2, "disagree": 0}, "on_each_pair's_order": {"agree": 1, "disagree": 0}, "mean_difference": -0.105, "mean_absolute_difference_as_percent_of_the_mean_size": 6.5, "mean_absolute_difference_in_changes_between_members_as_percent_of_their_mean_size": 1.5}, "RPBE against r²SCAN+rVV10": {"on_each_member's_sign": {"agree": 1, "disagree": 0, "too_close_to_tell": 1}, "on_each_pair's_order": {"agree": 1, "disagree": 0}, "mean_difference": 1.52, "mean_absolute_difference_as_percent_of_the_mean_size": 94.1, "mean_absolute_difference_in_changes_between_members_as_percent_of_their_mean_size": 65.2}}}, {"quantity": "the reaction energy, in eV", "methods_and_checks": ["Plane-wave PAW DFT on slabs in the DFT code, with no zero-point terms. A learned potential proposed the structures, r²SCAN+rVV10 converged them, and any other method is a single point on those. This sort of step missed our check against measurements. Against 4 measured apparent activation energies, of silanes with silica's OH and of water with Al–CH₃, with zero-point terms added, r²SCAN+rVV10 was off by 0.27 eV on average (31% of their mean size), and too low in 2. On the same structures the error was 0.26 eV (30%) in HSE06-D3(BJ), 0.28 eV (33%) in rev-vdW-DF2, 0.48 eV (56%) in RPBE. Of 5 differences over 0.3 eV between those cases, r²SCAN+rVV10 had the right sign in 3, and was off by 0.45 eV (55%) on average. One reference was measured in supercritical CO₂, and one is our slope through two measured rates. No barrier of a metal precursor, or on a nitride, was checked. As a rough test of energies, one molecule's ligand exchanges in r²SCAN+rVV10 released this share of a whole cycle's measured heat, which includes the film's condensation: 72% for Al₂O₃. RPBE has no dispersion term, so can put a state that dispersion binds, as it does a large adsorbed molecule, far too high. The methods' agreement is therefore also counted without it."], "members": [{"member": "Cl", "r²SCAN+rVV10": -0.35, "HSE06-D3(BJ)": -0.37, "rev-vdW-DF2": -0.21, "RPBE": 0.34, "ωB97M-V": -0.46}, {"member": "NMe₂", "note": "Its own record lists a doubt.", "r²SCAN+rVV10": -1.42, "HSE06-D3(BJ)": -1.43, "rev-vdW-DF2": -1.22, "RPBE": -0.27, "ωB97M-V": -1.49}], "agreement": {"margin": 0.03, "all methods but RPBE": {"on_each_member's_sign": {"agree": 2, "disagree": 0}, "on_each_pair's_order": {"agree": 1, "disagree": 0}}, "all methods": {"on_each_member's_sign": {"agree": 1, "disagree": 1}, "on_each_pair's_order": {"agree": 1, "disagree": 0}}, "HSE06-D3(BJ) against r²SCAN+rVV10": {"on_each_member's_sign": {"agree": 2, "disagree": 0}, "on_each_pair's_order": {"agree": 1, "disagree": 0}, "mean_difference": -0.015, "mean_absolute_difference_as_percent_of_the_mean_size": 1.7, "mean_absolute_difference_in_changes_between_members_as_percent_of_their_mean_size": 0.9}, "rev-vdW-DF2 against r²SCAN+rVV10": {"on_each_member's_sign": {"agree": 2, "disagree": 0}, "on_each_pair's_order": {"agree": 1, "disagree": 0}, "mean_difference": 0.17, "mean_absolute_difference_as_percent_of_the_mean_size": 19.2, "mean_absolute_difference_in_changes_between_members_as_percent_of_their_mean_size": 5.6}, "ωB97M-V against r²SCAN+rVV10": {"on_each_member's_sign": {"agree": 2, "disagree": 0}, "on_each_pair's_order": {"agree": 1, "disagree": 0}, "mean_difference": -0.09, "mean_absolute_difference_as_percent_of_the_mean_size": 10.2, "mean_absolute_difference_in_changes_between_members_as_percent_of_their_mean_size": 3.7}, "RPBE against r²SCAN+rVV10": {"on_each_member's_sign": {"agree": 1, "disagree": 1}, "on_each_pair's_order": {"agree": 1, "disagree": 0}, "mean_difference": 0.92, "mean_absolute_difference_as_percent_of_the_mean_size": 104.0, "mean_absolute_difference_in_changes_between_members_as_percent_of_their_mean_size": 43.0}}}]}